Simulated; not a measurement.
{"series": "Mo(C6H6)(CO)* → Mo(C6H6)* + CO* (C6H6 is benzene, C6H6) on Mo(110)", "what_changes": "the layer that covers the face", "about": "These values are gathered from the members' own records, and the series may have further members that aren't given here. A pair of members is compared in the methods that have both. The methods disagree on it if two put it in opposite orders, each by more than any stated margin, and it's otherwise too close to tell if one is within that margin. Signs are counted likewise. A percentage is null where the mean size is within the margin. Agreement between methods doesn't show that they're right.", "quantities": [{"quantity": "the top above the reactants, in eV", "methods_and_checks": ["Plane-wave PAW DFT. rev-vdW-DF2 made the structures and vibrations, from starts that learned potentials proposed, and r²SCAN+rVV10, optB88-vdW and RPBE are single points on those structures. optB88-vdW is close kin to rev-vdW-DF2, so their agreement shows little. RPBE has no dispersion, so it binds large fragments too weakly, to the slab and to each other. A star marks what is adsorbed. Energies are electronic, with no zero-point energy unless they say so. PET-MAD ran with D3 dispersion. A covered cell keeps its whole layer, and no barrier to getting through that is counted. Against 15 barriers of small molecules on Ru, Rh, Ir and NiAl, derived from measurements (three are those of functionals that match molecular beams, one of them RPBE), the mean absolute error was 0.41 eV (46% of the mean size) in rev-vdW-DF2, 0.50 (55%) in r²SCAN+rVV10, 0.35 (39%) in optB88-vdW and 0.16 (18%) in RPBE. On average rev-vdW-DF2 put the 7 from the gas 0.56 eV (77%) too low, the 5 splittings on the surface 0.29 eV (31%) too low and the 3 recombinations 0.28 eV (22%) too high. In rev-vdW-DF2, 29 differences between them of over 0.2 eV (0.87 on average) were 58% off, and 86% had the right sign. So rev-vdW-DF2 missed our pass mark (0.2 eV and 25%, with differences under 50% off and 85% right in sign). RPBE met it. Trends between faces are barely tested. No measured case had a halogen, a precursor or a large ligand, or was on Mo or a silicide. That check is of clean faces. Among spectators only two values were checked, water's binding among O on Ru and CO's barrier to burning among O on Rh (with 0.44 of a layer, against the measured 0.5), and the mean absolute error was 0.18 eV (20% of the mean size) in rev-vdW-DF2, 0.33 (37%) in r²SCAN+rVV10, 0.18 (21%) in optB88-vdW and 0.27 (30%) in RPBE. These are too few for a pass."], "members": [{"member": "none", "rev-vdW-DF2": 0.67, "r²SCAN+rVV10": 0.72, "optB88-vdW": 0.61, "RPBE": 0.51}, {"member": "O*, 9 in the cell, or 8.0 a nm²", "note": "Its own record lists doubts. ", "rev-vdW-DF2": 1.09, "r²SCAN+rVV10": 1.17, "optB88-vdW": 0.99, "RPBE": 1.08}], "agreement": {"margin": 0.05, "all methods but RPBE": {"on_each_member's_sign": {"agree": 2, "disagree": 0}, "on_each_pair's_order": {"agree": 1, "disagree": 0}}, "all methods": {"on_each_member's_sign": {"agree": 2, "disagree": 0}, "on_each_pair's_order": {"agree": 1, "disagree": 0}}, "r²SCAN+rVV10 against rev-vdW-DF2": {"on_each_member's_sign": {"agree": 2, "disagree": 0}, "on_each_pair's_order": {"agree": 1, "disagree": 0}, "mean_difference": 0.065, "mean_absolute_difference_as_percent_of_the_mean_size": 7.4, "mean_absolute_difference_in_changes_between_members_as_percent_of_their_mean_size": 7.1}, "optB88-vdW against rev-vdW-DF2": {"on_each_member's_sign": {"agree": 2, "disagree": 0}, "on_each_pair's_order": {"agree": 1, "disagree": 0}, "mean_difference": -0.08, "mean_absolute_difference_as_percent_of_the_mean_size": 9.1, "mean_absolute_difference_in_changes_between_members_as_percent_of_their_mean_size": 9.5}, "RPBE against rev-vdW-DF2": {"on_each_member's_sign": {"agree": 2, "disagree": 0}, "on_each_pair's_order": {"agree": 1, "disagree": 0}, "mean_difference": -0.085, "mean_absolute_difference_as_percent_of_the_mean_size": 9.7, "mean_absolute_difference_in_changes_between_members_as_percent_of_their_mean_size": 35.7}}}]}